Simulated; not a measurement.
{"series": "NH₃ splitting across the bonds of hydrogenated amorphous silicon carbonitride (SiCN:H) with 39% H", "what_changes": "the bond", "about": "These values are gathered from the members' own records, and the series may have further members that aren't given here. A pair of members is compared in the methods that have both. The methods disagree on it if two put it in opposite orders, each by more than any stated margin, and it's otherwise too close to tell if one is within that margin. Signs are counted likewise. A percentage is null where the mean size is within the margin. Agreement between methods doesn't show that they're right.", "quantities": [{"quantity": "the lowest top over the free gas, in eV", "methods_and_checks": ["Plane-wave PAW DFT in VASP 6.6.1, at Γ, in periodic amorphous cells with no surface, which a learned potential quenched or annealed and DFT relaxed. The learned potential PET-MAD searched the bonds, and r²SCAN+rVV10 repeated a few. The other methods are single points at its structures. A molecule H–Y splits across a bond M–X, to give M–Y and X–H. It reacts, with no second one to help it, and energies have no zero-point term. A top is a path's highest saddle, and its barrier counts from the lowest minimum found before it, inside the film. A lowest value is among the few bonds that DFT repeated, and a typical one is a mean over about three near the potential's median. Energies over the free gas include the strain of making room in a cell of fixed volume, which a surface would spare, and which can outweigh the bonds' own energies in a dense film or for a large molecule. At a metal, Y usually ends among several cations, of which M is only one and needn't be the nearest, so a film's different bonds can give much the same products. In a silicate X may have no second Si, so that the reaction there cuts no bridge between two Si. These reactions missed our thin check against measurements: the lowest energies of reaction were about 1.1 eV (530%) too low, the measured ones lay between our lowest and typical ones, and one of three orders was wrong. In small molecules all four functionals put such tops about 0.2 eV (15%) under CCSD(T)'s, so their agreement doesn't bound the error. A typical value is also unsure by about 0.2 eV (11 to 27%), from the choice of bonds. In films with a metal, a harder search moved values by up to 0.4 eV (about half their size), and a large molecule's typical ones by far more."], "members": [{"member": "Si–C", "r²SCAN+rVV10": 0.5, "r²SCAN": 0.75, "rev-vdW-DF2": 0.69, "PBE0-D3(BJ)": 0.47}, {"member": "Si–CH₃", "r²SCAN+rVV10": 1.52, "r²SCAN": 1.77, "rev-vdW-DF2": 1.47, "PBE0-D3(BJ)": 1.57}, {"member": "Si–H", "r²SCAN+rVV10": 0.84, "r²SCAN": 1.11, "rev-vdW-DF2": 0.77, "PBE0-D3(BJ)": 0.83}, {"member": "Si–N", "r²SCAN+rVV10": 0.71, "r²SCAN": 0.95, "rev-vdW-DF2": 0.78, "PBE0-D3(BJ)": 0.7}], "agreement": {"margin": 0.1, "all methods": {"on_each_member's_sign": {"agree": 4, "disagree": 0}, "on_each_pair's_order": {"agree": 3, "disagree": 0, "too_close_to_tell": 3}}, "r²SCAN against r²SCAN+rVV10": {"on_each_member's_sign": {"agree": 4, "disagree": 0}, "on_each_pair's_order": {"agree": 6, "disagree": 0}, "mean_difference": 0.253, "mean_absolute_difference_as_percent_of_the_mean_size": 28.3, "mean_absolute_difference_in_changes_between_members_as_percent_of_their_mean_size": 2.8}, "rev-vdW-DF2 against r²SCAN+rVV10": {"on_each_member's_sign": {"agree": 4, "disagree": 0}, "on_each_pair's_order": {"agree": 3, "disagree": 0, "too_close_to_tell": 3}, "mean_difference": 0.035, "mean_absolute_difference_as_percent_of_the_mean_size": 10.6, "mean_absolute_difference_in_changes_between_members_as_percent_of_their_mean_size": 28.2}, "PBE0-D3(BJ) against r²SCAN+rVV10": {"on_each_member's_sign": {"agree": 4, "disagree": 0}, "on_each_pair's_order": {"agree": 6, "disagree": 0}, "mean_difference": 0.0, "mean_absolute_difference_as_percent_of_the_mean_size": 2.8, "mean_absolute_difference_in_changes_between_members_as_percent_of_their_mean_size": 7.5}}}, {"quantity": "the barrier at the bond with the lowest top, in eV", "methods_and_checks": ["Plane-wave PAW DFT in VASP 6.6.1, at Γ, in periodic amorphous cells with no surface, which a learned potential quenched or annealed and DFT relaxed. The learned potential PET-MAD searched the bonds, and r²SCAN+rVV10 repeated a few. The other methods are single points at its structures. A molecule H–Y splits across a bond M–X, to give M–Y and X–H. It reacts, with no second one to help it, and energies have no zero-point term. A top is a path's highest saddle, and its barrier counts from the lowest minimum found before it, inside the film. A lowest value is among the few bonds that DFT repeated, and a typical one is a mean over about three near the potential's median. Energies over the free gas include the strain of making room in a cell of fixed volume, which a surface would spare, and which can outweigh the bonds' own energies in a dense film or for a large molecule. At a metal, Y usually ends among several cations, of which M is only one and needn't be the nearest, so a film's different bonds can give much the same products. In a silicate X may have no second Si, so that the reaction there cuts no bridge between two Si. These reactions missed our thin check against measurements: the lowest energies of reaction were about 1.1 eV (530%) too low, the measured ones lay between our lowest and typical ones, and one of three orders was wrong. In small molecules all four functionals put such tops about 0.2 eV (15%) under CCSD(T)'s, so their agreement doesn't bound the error. A typical value is also unsure by about 0.2 eV (11 to 27%), from the choice of bonds. In films with a metal, a harder search moved values by up to 0.4 eV (about half their size), and a large molecule's typical ones by far more."], "members": [{"member": "Si–C", "r²SCAN+rVV10": 0.88, "r²SCAN": 0.89, "rev-vdW-DF2": 1.0, "PBE0-D3(BJ)": 0.83}, {"member": "Si–CH₃", "r²SCAN+rVV10": 1.81, "r²SCAN": 1.84, "rev-vdW-DF2": 1.7, "PBE0-D3(BJ)": 1.88}, {"member": "Si–H", "r²SCAN+rVV10": 1.24, "r²SCAN": 1.32, "rev-vdW-DF2": 1.15, "PBE0-D3(BJ)": 1.21}, {"member": "Si–N", "r²SCAN+rVV10": 1.16, "r²SCAN": 1.2, "rev-vdW-DF2": 1.23, "PBE0-D3(BJ)": 1.15}], "agreement": {"margin": 0.1, "all methods": {"on_each_member's_sign": {"agree": 4, "disagree": 0}, "on_each_pair's_order": {"agree": 5, "disagree": 0, "too_close_to_tell": 1}}, "r²SCAN against r²SCAN+rVV10": {"on_each_member's_sign": {"agree": 4, "disagree": 0}, "on_each_pair's_order": {"agree": 5, "disagree": 0, "too_close_to_tell": 1}, "mean_difference": 0.04, "mean_absolute_difference_as_percent_of_the_mean_size": 3.1, "mean_absolute_difference_in_changes_between_members_as_percent_of_their_mean_size": 7.7}, "rev-vdW-DF2 against r²SCAN+rVV10": {"on_each_member's_sign": {"agree": 4, "disagree": 0}, "on_each_pair's_order": {"agree": 5, "disagree": 0, "too_close_to_tell": 1}, "mean_difference": -0.0025, "mean_absolute_difference_as_percent_of_the_mean_size": 7.7, "mean_absolute_difference_in_changes_between_members_as_percent_of_their_mean_size": 29.6}, "PBE0-D3(BJ) against r²SCAN+rVV10": {"on_each_member's_sign": {"agree": 4, "disagree": 0}, "on_each_pair's_order": {"agree": 5, "disagree": 0, "too_close_to_tell": 1}, "mean_difference": -0.005, "mean_absolute_difference_as_percent_of_the_mean_size": 3.1, "mean_absolute_difference_in_changes_between_members_as_percent_of_their_mean_size": 13.2}}}, {"quantity": "the lowest energy of reaction, in eV", "methods_and_checks": ["Plane-wave PAW DFT in VASP 6.6.1, at Γ, in periodic amorphous cells with no surface, which a learned potential quenched or annealed and DFT relaxed. The learned potential PET-MAD searched the bonds, and r²SCAN+rVV10 repeated a few. The other methods are single points at its structures. A molecule H–Y splits across a bond M–X, to give M–Y and X–H. It reacts, with no second one to help it, and energies have no zero-point term. A top is a path's highest saddle, and its barrier counts from the lowest minimum found before it, inside the film. A lowest value is among the few bonds that DFT repeated, and a typical one is a mean over about three near the potential's median. Energies over the free gas include the strain of making room in a cell of fixed volume, which a surface would spare, and which can outweigh the bonds' own energies in a dense film or for a large molecule. At a metal, Y usually ends among several cations, of which M is only one and needn't be the nearest, so a film's different bonds can give much the same products. In a silicate X may have no second Si, so that the reaction there cuts no bridge between two Si. These reactions missed our thin check against measurements: the lowest energies of reaction were about 1.1 eV (530%) too low, the measured ones lay between our lowest and typical ones, and one of three orders was wrong. In small molecules all four functionals put such tops about 0.2 eV (15%) under CCSD(T)'s, so their agreement doesn't bound the error. A typical value is also unsure by about 0.2 eV (11 to 27%), from the choice of bonds. In films with a metal, a harder search moved values by up to 0.4 eV (about half their size), and a large molecule's typical ones by far more."], "members": [{"member": "Si–C", "r²SCAN+rVV10": -1.58, "r²SCAN": -1.38, "rev-vdW-DF2": -1.44, "PBE0-D3(BJ)": -1.52}, {"member": "Si–CH₃", "r²SCAN+rVV10": -1.02, "r²SCAN": -1.06, "rev-vdW-DF2": -0.94, "PBE0-D3(BJ)": -0.94}, {"member": "Si–H", "r²SCAN+rVV10": -0.71, "r²SCAN": -0.55, "rev-vdW-DF2": -0.66, "PBE0-D3(BJ)": -0.62}, {"member": "Si–N", "r²SCAN+rVV10": -1.19, "r²SCAN": -0.98, "rev-vdW-DF2": -0.92, "PBE0-D3(BJ)": -1.15}], "agreement": {"margin": 0.1, "all methods": {"on_each_member's_sign": {"agree": 4, "disagree": 0}, "on_each_pair's_order": {"agree": 5, "disagree": 0, "too_close_to_tell": 1}}, "r²SCAN against r²SCAN+rVV10": {"on_each_member's_sign": {"agree": 4, "disagree": 0}, "on_each_pair's_order": {"agree": 5, "disagree": 0, "too_close_to_tell": 1}, "mean_difference": 0.133, "mean_absolute_difference_as_percent_of_the_mean_size": 13.6, "mean_absolute_difference_in_changes_between_members_as_percent_of_their_mean_size": 28.4}, "rev-vdW-DF2 against r²SCAN+rVV10": {"on_each_member's_sign": {"agree": 4, "disagree": 0}, "on_each_pair's_order": {"agree": 5, "disagree": 0, "too_close_to_tell": 1}, "mean_difference": 0.135, "mean_absolute_difference_as_percent_of_the_mean_size": 12.0, "mean_absolute_difference_in_changes_between_members_as_percent_of_their_mean_size": 25.9}, "PBE0-D3(BJ) against r²SCAN+rVV10": {"on_each_member's_sign": {"agree": 4, "disagree": 0}, "on_each_pair's_order": {"agree": 6, "disagree": 0}, "mean_difference": 0.0675, "mean_absolute_difference_as_percent_of_the_mean_size": 6.0, "mean_absolute_difference_in_changes_between_members_as_percent_of_their_mean_size": 6.1}}}, {"quantity": "a typical top over the free gas, in eV", "methods_and_checks": ["Plane-wave PAW DFT in VASP 6.6.1, at Γ, in periodic amorphous cells with no surface, which a learned potential quenched or annealed and DFT relaxed. The learned potential PET-MAD searched the bonds, and r²SCAN+rVV10 repeated a few. The other methods are single points at its structures. A molecule H–Y splits across a bond M–X, to give M–Y and X–H. It reacts, with no second one to help it, and energies have no zero-point term. A top is a path's highest saddle, and its barrier counts from the lowest minimum found before it, inside the film. A lowest value is among the few bonds that DFT repeated, and a typical one is a mean over about three near the potential's median. Energies over the free gas include the strain of making room in a cell of fixed volume, which a surface would spare, and which can outweigh the bonds' own energies in a dense film or for a large molecule. At a metal, Y usually ends among several cations, of which M is only one and needn't be the nearest, so a film's different bonds can give much the same products. In a silicate X may have no second Si, so that the reaction there cuts no bridge between two Si. These reactions missed our thin check against measurements: the lowest energies of reaction were about 1.1 eV (530%) too low, the measured ones lay between our lowest and typical ones, and one of three orders was wrong. In small molecules all four functionals put such tops about 0.2 eV (15%) under CCSD(T)'s, so their agreement doesn't bound the error. A typical value is also unsure by about 0.2 eV (11 to 27%), from the choice of bonds. In films with a metal, a harder search moved values by up to 0.4 eV (about half their size), and a large molecule's typical ones by far more."], "members": [{"member": "Si–C", "note": "It's over 3 bonds.", "r²SCAN+rVV10": 2.92, "r²SCAN": 3.18, "rev-vdW-DF2": 2.91, "PBE0-D3(BJ)": 2.91}, {"member": "Si–CH₃", "note": "It's over 3 bonds.", "r²SCAN+rVV10": 2.17, "r²SCAN": 2.43, "rev-vdW-DF2": 2.15, "PBE0-D3(BJ)": 2.17}, {"member": "Si–H", "note": "It's over 3 bonds. A doubt at one of them: With the gas taken from the path's start, the film relaxes to a form 0.11 eV over its first, so energies over the bare film may be too high by as much, and the barrier off by as much.", "r²SCAN+rVV10": 1.71, "r²SCAN": 1.96, "rev-vdW-DF2": 1.72, "PBE0-D3(BJ)": 1.7}, {"member": "Si–N", "note": "It's over 3 bonds. M and X stay bonded at 1 of them. A doubt at one of them: The path's own end is only 0.12 eV under its top, so the way on to the products' lowest form may pass higher.", "r²SCAN+rVV10": 2.31, "r²SCAN": 2.56, "rev-vdW-DF2": 2.28, "PBE0-D3(BJ)": 2.3}], "agreement": {"margin": 0.1, "all methods": {"on_each_member's_sign": {"agree": 4, "disagree": 0}, "on_each_pair's_order": {"agree": 6, "disagree": 0}}, "r²SCAN against r²SCAN+rVV10": {"on_each_member's_sign": {"agree": 4, "disagree": 0}, "on_each_pair's_order": {"agree": 6, "disagree": 0}, "mean_difference": 0.255, "mean_absolute_difference_as_percent_of_the_mean_size": 11.2, "mean_absolute_difference_in_changes_between_members_as_percent_of_their_mean_size": 1.1}, "rev-vdW-DF2 against r²SCAN+rVV10": {"on_each_member's_sign": {"agree": 4, "disagree": 0}, "on_each_pair's_order": {"agree": 6, "disagree": 0}, "mean_difference": -0.0125, "mean_absolute_difference_as_percent_of_the_mean_size": 0.8, "mean_absolute_difference_in_changes_between_members_as_percent_of_their_mean_size": 3.4}, "PBE0-D3(BJ) against r²SCAN+rVV10": {"on_each_member's_sign": {"agree": 4, "disagree": 0}, "on_each_pair's_order": {"agree": 6, "disagree": 0}, "mean_difference": -0.0075, "mean_absolute_difference_as_percent_of_the_mean_size": 0.3, "mean_absolute_difference_in_changes_between_members_as_percent_of_their_mean_size": 0.8}}}, {"quantity": "a typical barrier, in eV", "methods_and_checks": ["Plane-wave PAW DFT in VASP 6.6.1, at Γ, in periodic amorphous cells with no surface, which a learned potential quenched or annealed and DFT relaxed. The learned potential PET-MAD searched the bonds, and r²SCAN+rVV10 repeated a few. The other methods are single points at its structures. A molecule H–Y splits across a bond M–X, to give M–Y and X–H. It reacts, with no second one to help it, and energies have no zero-point term. A top is a path's highest saddle, and its barrier counts from the lowest minimum found before it, inside the film. A lowest value is among the few bonds that DFT repeated, and a typical one is a mean over about three near the potential's median. Energies over the free gas include the strain of making room in a cell of fixed volume, which a surface would spare, and which can outweigh the bonds' own energies in a dense film or for a large molecule. At a metal, Y usually ends among several cations, of which M is only one and needn't be the nearest, so a film's different bonds can give much the same products. In a silicate X may have no second Si, so that the reaction there cuts no bridge between two Si. These reactions missed our thin check against measurements: the lowest energies of reaction were about 1.1 eV (530%) too low, the measured ones lay between our lowest and typical ones, and one of three orders was wrong. In small molecules all four functionals put such tops about 0.2 eV (15%) under CCSD(T)'s, so their agreement doesn't bound the error. A typical value is also unsure by about 0.2 eV (11 to 27%), from the choice of bonds. In films with a metal, a harder search moved values by up to 0.4 eV (about half their size), and a large molecule's typical ones by far more."], "members": [{"member": "Si–C", "note": "It's over 3 bonds.", "r²SCAN+rVV10": 3.13, "r²SCAN": 3.16, "rev-vdW-DF2": 3.09, "PBE0-D3(BJ)": 3.13}, {"member": "Si–CH₃", "note": "It's over 3 bonds.", "r²SCAN+rVV10": 1.34, "r²SCAN": 1.34, "rev-vdW-DF2": 1.21, "PBE0-D3(BJ)": 1.4}, {"member": "Si–H", "note": "It's over 3 bonds. A doubt at one of them: With the gas taken from the path's start, the film relaxes to a form 0.11 eV over its first, so energies over the bare film may be too high by as much, and the barrier off by as much.", "r²SCAN+rVV10": 1.97, "r²SCAN": 2.0, "rev-vdW-DF2": 1.94, "PBE0-D3(BJ)": 1.96}, {"member": "Si–N", "note": "It's over 3 bonds. M and X stay bonded at 1 of them. A doubt at one of them: The path's own end is only 0.12 eV under its top, so the way on to the products' lowest form may pass higher.", "r²SCAN+rVV10": 2.49, "r²SCAN": 2.54, "rev-vdW-DF2": 2.42, "PBE0-D3(BJ)": 2.49}], "agreement": {"margin": 0.1, "all methods": {"on_each_member's_sign": {"agree": 4, "disagree": 0}, "on_each_pair's_order": {"agree": 6, "disagree": 0}}, "r²SCAN against r²SCAN+rVV10": {"on_each_member's_sign": {"agree": 4, "disagree": 0}, "on_each_pair's_order": {"agree": 6, "disagree": 0}, "mean_difference": 0.0275, "mean_absolute_difference_as_percent_of_the_mean_size": 1.2, "mean_absolute_difference_in_changes_between_members_as_percent_of_their_mean_size": 2.5}, "rev-vdW-DF2 against r²SCAN+rVV10": {"on_each_member's_sign": {"agree": 4, "disagree": 0}, "on_each_pair's_order": {"agree": 6, "disagree": 0}, "mean_difference": -0.0675, "mean_absolute_difference_as_percent_of_the_mean_size": 3.0, "mean_absolute_difference_in_changes_between_members_as_percent_of_their_mean_size": 5.6}, "PBE0-D3(BJ) against r²SCAN+rVV10": {"on_each_member's_sign": {"agree": 4, "disagree": 0}, "on_each_pair's_order": {"agree": 6, "disagree": 0}, "mean_difference": 0.0125, "mean_absolute_difference_as_percent_of_the_mean_size": 0.8, "mean_absolute_difference_in_changes_between_members_as_percent_of_their_mean_size": 3.6}}}, {"quantity": "a typical energy of reaction, in eV", "methods_and_checks": ["Plane-wave PAW DFT in VASP 6.6.1, at Γ, in periodic amorphous cells with no surface, which a learned potential quenched or annealed and DFT relaxed. The learned potential PET-MAD searched the bonds, and r²SCAN+rVV10 repeated a few. The other methods are single points at its structures. A molecule H–Y splits across a bond M–X, to give M–Y and X–H. It reacts, with no second one to help it, and energies have no zero-point term. A top is a path's highest saddle, and its barrier counts from the lowest minimum found before it, inside the film. A lowest value is among the few bonds that DFT repeated, and a typical one is a mean over about three near the potential's median. Energies over the free gas include the strain of making room in a cell of fixed volume, which a surface would spare, and which can outweigh the bonds' own energies in a dense film or for a large molecule. At a metal, Y usually ends among several cations, of which M is only one and needn't be the nearest, so a film's different bonds can give much the same products. In a silicate X may have no second Si, so that the reaction there cuts no bridge between two Si. These reactions missed our thin check against measurements: the lowest energies of reaction were about 1.1 eV (530%) too low, the measured ones lay between our lowest and typical ones, and one of three orders was wrong. In small molecules all four functionals put such tops about 0.2 eV (15%) under CCSD(T)'s, so their agreement doesn't bound the error. A typical value is also unsure by about 0.2 eV (11 to 27%), from the choice of bonds. In films with a metal, a harder search moved values by up to 0.4 eV (about half their size), and a large molecule's typical ones by far more."], "members": [{"member": "Si–C", "note": "It's over 3 bonds.", "r²SCAN+rVV10": 1.49, "r²SCAN": 1.73, "rev-vdW-DF2": 1.53, "PBE0-D3(BJ)": 1.46}, {"member": "Si–CH₃", "note": "It's over 3 bonds.", "r²SCAN+rVV10": -0.76, "r²SCAN": -0.81, "rev-vdW-DF2": -0.7, "PBE0-D3(BJ)": -0.69}, {"member": "Si–H", "note": "It's over 3 bonds. A doubt at one of them: With the gas taken from the path's start, the film relaxes to a form 0.11 eV over its first, so energies over the bare film may be too high by as much, and the barrier off by as much.", "r²SCAN+rVV10": -0.42, "r²SCAN": -0.28, "rev-vdW-DF2": -0.37, "PBE0-D3(BJ)": -0.34}, {"member": "Si–N", "note": "It's over 3 bonds. M and X stay bonded at 1 of them.", "r²SCAN+rVV10": 1.11, "r²SCAN": 1.34, "rev-vdW-DF2": 1.12, "PBE0-D3(BJ)": 1.12}], "agreement": {"margin": 0.1, "all methods": {"on_each_member's_sign": {"agree": 4, "disagree": 0}, "on_each_pair's_order": {"agree": 6, "disagree": 0}}, "r²SCAN against r²SCAN+rVV10": {"on_each_member's_sign": {"agree": 4, "disagree": 0}, "on_each_pair's_order": {"agree": 6, "disagree": 0}, "mean_difference": 0.14, "mean_absolute_difference_as_percent_of_the_mean_size": 17.5, "mean_absolute_difference_in_changes_between_members_as_percent_of_their_mean_size": 11.6}, "rev-vdW-DF2 against r²SCAN+rVV10": {"on_each_member's_sign": {"agree": 4, "disagree": 0}, "on_each_pair's_order": {"agree": 6, "disagree": 0}, "mean_difference": 0.04, "mean_absolute_difference_as_percent_of_the_mean_size": 4.2, "mean_absolute_difference_in_changes_between_members_as_percent_of_their_mean_size": 1.9}, "PBE0-D3(BJ) against r²SCAN+rVV10": {"on_each_member's_sign": {"agree": 4, "disagree": 0}, "on_each_pair's_order": {"agree": 6, "disagree": 0}, "mean_difference": 0.0325, "mean_absolute_difference_as_percent_of_the_mean_size": 5.0, "mean_absolute_difference_in_changes_between_members_as_percent_of_their_mean_size": 4.7}}}]}